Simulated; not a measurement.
{"formula": "Sc6C2SeS3", "space_group": "C2/m", "property": "optical response and colour of a metal", "method": {"name": "r²SCAN", "program": "dft", "known_error": "In our tests on 21 metals, its reflectance near 633 nm missed the measured one by 4 percentage points in the median, but by 19 to 28 in copper, TiN and AuAl₂, and in an earlier test by 38 in VN."}, "notes": ["The spectrum is that of independent particles, without local fields or spin–orbit coupling. The free electrons' damping isn't calculated, but taken as 0.1 eV. The transitions between bands are smeared by 0.1 eV, and their lifetimes, which would smooth peaks and dips, are left out.", "A reflectance is a flat surface's at normal incidence, and the colour is that of its mirror reflection in daylight. They and ε are means over polarisations. The film is free-standing and has that mean ε, and the sunlight is AM1.5G. The sphere is far smaller than the wavelength, and a value for a range is a mean over photon energy.", "The lowest plasmon is taken as the first energy at which ε₁ rises through zero with an ε₂ under 2, or under 5 if that zero is sharp. The strongest peak of energy loss can lie far higher. Over 8 eV ε₁ often grazes zero, so the plasmon can be many eV wide, and another zero could have counted. Its energy hasn't been tested against measurement."], "structure": {"cell": {"a": 15.716, "b": 3.545, "c": 7.328, "beta": 103.39}, "sites": [["Sc", "4i", 0.1748, 0, 0.1305], ["Sc", "4i", 0.178, 0, 0.5637], ["Sc", "4i", 0.4781, 0, 0.7255], ["C", "4i", 0.3303, 0, 0.6615], ["Se", "2a", 0, 0, 0], ["S", "2c", 0, 0, 0.5], ["S", "4i", 0.3383, 0, 0.165]], "relaxed_in": "r²SCAN", "starting_structure": "a calculated one from the Alexandria database"}, "values": {"unscreened_plasma_energy_of_free_electrons_eV": 3.22, "least_unscreened_plasma_energy_over_polarisations_eV": 2.7, "polarisation_of_plasmon_and_onset": "in the direction in which the crystal conducts best", "lowest_plasmon_eV": 18.94, "interband_onset_eV": null, "reflectance_percent": {"450 nm": 28, "550 nm": 30, "633 nm": 23, "650 nm": 22}, "permittivity_at_633_nm": {"ε1": 7.4, "ε2": 2.8}, "interband_ε2": {"0.5 eV": 13, "0.75 eV": 9.0, "1 eV": 11, "1.25 eV": 5.0, "1.5 eV": 3.1, "2 eV": 3.0, "3 eV": 6.3, "5 eV": 8.1}, "colour_CIELAB": {"L*": 61, "a*": -7, "b*": 0, "C*": 7}, "sunlight_absorbed_by_an_opaque_piece_percent": 65, "daylight_through_a_10_nm_film_percent": 54, "width_of_hyperbolic_range_eV": 0.0, "absorption_of_a_small_sphere_in_water_um2_per_um3": {"400 to 700 nm": 9.8, "700 to 1350 nm": 14}, "mean_interband_ε2_from_800_to_2500_nm": 7.7}, "ground_state": {"method": "r²SCAN", "program": "dft", "energy_above_hull_meV_per_atom": 25, "magnetic_order": "none"}, "notes_on_the_results": {"notes": ["The free electrons' plasma energy is 3.22 eV (3.8 along b, 3.1 at 3° from a and 2.7 nearly perpendicular to the ab plane). The plasmon is given for light polarised in the direction in which the crystal conducts best. That polarisation's ε₁ first rises through zero at 1.46 eV, but with an ε₂ of 2.8 that is too damped to count as a plasmon. With such a loss a zero counts only if its width is under a fifth of its energy, and this one's width is 0.36 eV. The lowest zero that is sharp, or has little loss, is the plasmon at 18.94 eV.", "Up to 8 eV, the mean ε₂ of the transitions between bands has a local peak of 9.0 at 5.5 eV. For light polarised in the direction in which the crystal conducts best, the ε₂ of the transitions between bands is already over 1 at 0.3 eV, the lowest energy that is looked at, so no onset is given. A clear window, in which it stays under 1 just above the plasmon, is looked for only where the plasmon lies under 5 eV.", "At 633 nm, depending on the polarisation, the reflectance runs from 21 to 26%, a contrast of 5 points.", "Between 0.5 and 5 eV, a small sphere of it in water absorbs with its most prominent peak at 1.30 eV, where its cross-section for each volume is 22 μm² per μm³ and ε is −2.9 + 3.6i for the polarisation that absorbs most. By 5 eV that cross-section has risen further, to 36. The sphere's plasmon needs ε₁ near −3.5 and a small ε₂.", "From 5.94 eV to 7.09 eV, ε₁ is negative for one polarisation and positive for another, and that is the widest of several such stretches. But to count as hyperbolic it has to be larger in size than ε₂ in both, and no such range is 0.05 eV wide. Within that stretch it comes nearest at 6.60 eV, where ε is −0.61 + 6.6i at 35° from a and 1.5 + 8.0i at 22° from c."]}, "run_times": {"this_property": ["r²SCAN single point with independent-particle optics (12 atoms, 288 k-points, 144-point k-mesh for the optics, 145 bands, k·p interpolation between the k-points): 38 s on 16 vCPUs (AMD EPYC)."]}}